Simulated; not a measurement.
{"material": "amorphous SiO₂/largely crystalline HfO₂ with an oxide layer of 75% Y and 25% Lu", "family": "dipole layers between amorphous silica and largely crystalline hafnia", "design": {"dopant": "Y", "codopant": "Lu", "share": 25}, "added_cations_1e14_per_cm2": {"Lu": 1.81, "Y": 5.44}, "method": "Learned potentials made this structure. NEP89 quenched the two films, and PET-MAD relaxed them, and then, with every mass set to 25 u, melted the middle of the stack at 5000 K, held it at 3200 K for 4.5 ps, cooled it to 1400 K in 9 ps and then to 100 K, and relaxed it. r²SCAN at 500 eV (PAW, Γ point, dipole correction) then relaxed it for up to 12 steps, towards 0.12 eV/Å. Atoms tagged 0 stayed where the potentials put them, and those tagged 2 moved as one body. The undoped stacks' and crystalline oxides' values were calculated beforehand in the DFT code, with the same PAW files. A threshold shift is the vacuum step of a blank, which is the same stack with a layer of HfO₂, less this stack's.", "check_against_measurements": "This method missed its check: for six elements, differences between mean shifts were 0.32 V off, where 0.25 was allowed and predicting no change gives 0.44. That supports a large change's direction, and not its size. The other quantities are unchecked. No measured shift was compared for Lu. Measured with Y alone, in other stacks: −0.14 V for 0.1 nm of its oxide, and −0.22 V for 0.7 nm (Zheng et al., IEEE Transactions on Electron Devices, 2022).", "limits": "There is no silicon channel, gate metal or fixed charge, and the layer was put at the interface by hand. The potentials have no explicit long-range electrostatics. PET-MAD's energies favour large dipoles more than r²SCAN's do, so it probably exaggerates differences between layers. The slab's free faces can set its gap. The melt's height is fixed by an assumed volume for each oxide, which the added thickness mostly repeats.", "note": "This is one small glass. Its step scatters from glass to glass by 0.6 to 1.2 V, depending on the layer, so only the mean of many is a prediction. A state's shares are as the DFT code divides it among the atoms, and another division would give other shares.", "zero_of_the_shifts": "The blank only adds HfO₂ to HfO₂, which should shift nothing, yet its vacuum step lies 0.26 ± 0.05 V from that of the stack with no layer, for an unknown cause. So the zero of these shifts is unsure by about that much, and those from the blank were mostly more negative than the measured ones.", "threshold_shift_of_all_cells_V": {"mean": -0.288, "standard_error": 0.077, "cells": 128, "mean_from_the_stack_with_no_layer": -0.024}, "r2SCAN": {"vacuum_step_hafnia_less_silica_eV": -2.224, "slab_gap_eV": 3.927, "highest_filled_state_shares": {"O": 0.88, "Si": 0.02, "Hf": 0.0, "Y": 0.01, "Lu": 0.09}, "lowest_empty_state_shares": {"O": 0.43, "Si": 0.0, "Hf": 0.54, "Y": 0.03, "Lu": 0.0}, "threshold_shift_V": 0.584, "largest_force_left_eV_per_angstrom": 0.291, "dopants": {"Lu": {"effective_coordination_number": 5.09, "oxygen_bond_angstrom": 2.169, "share_of_its_oxygens_on_Si": 0.6, "share_of_its_oxygens_on_Hf": 0.4}, "Y": {"effective_coordination_number": 4.98, "oxygen_bond_angstrom": 2.266, "share_of_its_oxygens_on_Si": 0.44, "share_of_its_oxygens_on_Hf": 0.56}}, "Si_O_Si_bridges": 42, "oxygens_on_one_Si": 12, "O_O_bonds": 0}, "HSE06_on_that_structure": {"vacuum_step_hafnia_less_silica_eV": -2.381, "slab_gap_eV": 5.014}, "structure_from_the_learned_potentials": {"cell_angstrom": [10.5, 10.5, 29.0], "elements": "O O Si O Si O Si O O O O Si O Si O O Si O O O O O O Si O O O O Si O O O Si Si Si O O Si O O Si O Si O O Si Si O O Si O Si Si O Si Si O O O O O O O O O O O Si O O Si Si O O Hf Hf O O O Hf Hf O O O O Hf Hf O Hf O Hf Hf O O O O O O O Hf Hf O O O O O O O O O Hf Hf O O O Hf Hf O O Hf O Hf O O O O Hf O Hf Hf O Hf Hf O O O O O Hf O Hf O O O O O O O O Y O Y O O Lu O O O Y Lu Y Y Y O", "tags": "00001100111011010101000000110000100001011011001110101111010001100100101011122122111212212221211121221111211112211212122221222111222112221212122111111111111111111111", "positions_angstrom": [[2.664, 7.051, 7.427], [5.564, 3.476, 7.898], [6.219, 0.589, 6.928], [2.446, 10.055, 8.838], [6.976, 6.46, 11.717], [7.198, 2.986, 9.946], [6.163, 3.412, 6.397], [1.375, 8.033, 5.394], [5.508, 0.789, 13.097], [4.591, 9.341, 11.826], [0.16, 3.877, 12.531], [8.824, 4.387, 7.216], [7.287, 7.074, 10.241], [3.267, 4.199, 13.36], [7.292, 1.156, 8.04], [1.461, 7.993, 9.96], [5.41, 6.345, 5.904], [4.051, 7.031, 9.778], [6.736, 7.254, 5.595], [8.423, 0.845, 10.533], [0.376, 8.959, 7.645], [8.032, 5.595, 7.895], [9.531, 3.603, 8.456], [0.558, 3.048, 8.478], [3.46, 4.846, 8.476], [6.916, 9.828, 6.193], [6.134, 5.178, 11.231], [5.762, 0.8, 10.393], [0.179, 8.973, 6.047], [4.008, 6.889, 5.21], [3.392, 2.081, 8.498], [5.607, 4.732, 5.58], [1.165, 3.999, 11.27], [7.649, 8.38, 6.386], [3.836, 6.4, 8.354], [9.908, 4.815, 6.075], [5.872, 1.86, 5.931], [9.63, 10.476, 11.212], [5.21, 6.528, 7.503], [0.103, 10.222, 9.937], [6.126, 3.631, 10.948], [7.77, 8.082, 7.996], [4.704, 0.426, 11.603], [9.718, 6.776, 9.622], [9.162, 8.438, 5.748], [3.307, 0.58, 7.876], [8.214, 6.857, 8.955], [8.975, 9.124, 11.733], [0.018, 0.692, 12.382], [0.934, 4.253, 5.969], [8.277, 6.187, 12.619], [4.21, 3.451, 8.762], [7.183, 1.375, 9.688], [6.464, 3.011, 12.405], [1.055, 9.304, 9.068], [5.847, 2.3, 13.678], [0.987, 2.714, 5.348], [5.869, 7.312, 12.538], [1.383, 4.032, 7.499], [1.86, 5.415, 5.336], [4.829, 0.07, 7.624], [0.991, 2.944, 10.038], [4.659, 3.369, 10.323], [2.594, 0.757, 6.421], [7.766, 3.491, 6.416], [3.562, 5.726, 13.229], [0.278, 0.039, 5.54], [2.464, 6.873, 5.807], [3.257, 1.048, 11.787], [0.528, 1.597, 7.729], [0.508, 6.85, 10.619], [1.073, 1.298, 6.2], [4.594, 3.114, 19.96], [9.573, 1.752, 17.998], [8.649, 5.178, 19.724], [2.206, 8.71, 23.369], [0.735, 8.713, 21.976], [4.249, 9.172, 14.941], [8.706, 8.721, 21.769], [2.208, 1.708, 23.369], [8.241, 8.57, 16.183], [9.856, 10.458, 20.034], [1.35, 4.788, 16.651], [1.06, 10.461, 23.79], [6.876, 5.547, 18.796], [2.207, 5.206, 23.367], [10.123, 3.459, 22.254], [2.092, 3.783, 14.445], [7.46, 5.212, 23.353], [3.505, 6.959, 23.739], [4.87, 6.96, 22.264], [8.463, 1.791, 19.714], [3.504, 10.459, 23.744], [7.833, 8.91, 14.324], [4.399, 8.858, 17.879], [1.827, 7.44, 19.046], [8.706, 1.71, 21.771], [4.457, 3.181, 14.038], [0.738, 5.209, 21.97], [4.868, 10.46, 22.266], [5.914, 3.688, 18.651], [7.412, 3.481, 20.068], [4.617, 10.482, 20.11], [9.966, 3.483, 19.94], [3.452, 8.714, 21.783], [9.549, 8.568, 17.923], [9.412, 7.006, 20.173], [2.16, 10.379, 19.216], [6.98, 2.066, 17.96], [5.982, 8.712, 21.97], [4.871, 3.459, 22.263], [3.309, 10.055, 16.319], [6.819, 8.403, 18.85], [5.984, 1.708, 21.977], [7.345, 0.13, 19.796], [10.125, 6.961, 22.252], [3.227, 8.561, 19.668], [8.757, 6.964, 23.722], [6.314, 10.458, 23.788], [7.459, 8.712, 23.355], [8.71, 5.212, 21.768], [5.585, 6.916, 18.042], [1.06, 3.46, 23.79], [8.755, 10.463, 23.732], [3.456, 1.707, 21.783], [4.657, 7.128, 19.942], [8.572, 8.826, 19.725], [4.737, 4.774, 17.417], [7.462, 1.709, 23.359], [10.122, 10.463, 22.256], [3.504, 3.456, 23.739], [8.249, 1.52, 16.265], [5.916, 10.337, 18.412], [5.984, 5.212, 21.969], [6.315, 3.464, 23.784], [1.062, 6.958, 23.785], [9.733, 5.315, 18.056], [8.755, 3.462, 23.724], [0.155, 3.562, 17.789], [3.456, 5.206, 21.783], [3.276, 1.517, 19.546], [0.738, 1.712, 21.974], [6.316, 6.962, 23.783], [1.664, 9.046, 16.652], [6.84, 2.148, 14.925], [2.536, 1.206, 15.432], [9.822, 7.044, 15.381], [2.601, 3.564, 11.998], [9.471, 0.016, 15.995], [3.693, 7.343, 11.735], [9.641, 3.21, 15.933], [10.493, 4.735, 14.57], [1.308, 5.426, 10.523], [1.952, 2.587, 18.241], [9.378, 7.823, 13.245], [6.69, 7.356, 16.46], [7.044, 10.247, 16.735], [0.588, 7.122, 12.213], [1.744, 1.562, 13.182], [5.855, 9.105, 13.654], [3.129, 3.268, 16.39], [0.676, 6.973, 17.309], [0.355, 10.374, 17.865], [4.303, 1.147, 17.724]]}, "structure_after_r2SCAN": {"cell_angstrom": [10.5, 10.5, 29.0], "elements": "O O Si O Si O Si O O O O Si O Si O O Si O O O O O O Si O O O O Si O O O Si Si Si O O Si O O Si O Si O O Si Si O O Si O Si Si O Si Si O O O O O O O O O O O Si O O Si Si O O Hf Hf O O O Hf Hf O O O O Hf Hf O Hf O Hf Hf O O O O O O O Hf Hf O O O O O O O O O Hf Hf O O O Hf Hf O O Hf O Hf O O O O Hf O Hf Hf O Hf Hf O O O O O Hf O Hf O O O O O O O O Y O Y O O Lu O O O Y Lu Y Y Y O", "tags": "00001100111011010101000000110000100001011011001110101111010001100100101011122122111212212221211121221111211112211212122221222111222112221212122111111111111111111111", "positions_angstrom": [[2.664, 7.051, 7.427], [5.564, 3.476, 7.898], [6.219, 0.589, 6.928], [2.446, 10.055, 8.838], [6.897, 6.543, 11.783], [7.176, 3.063, 9.921], [6.163, 3.412, 6.397], [1.375, 8.033, 5.394], [5.142, 0.952, 13.2], [4.531, 9.494, 11.785], [-0.058, 3.867, 12.209], [8.824, 4.387, 7.216], [7.228, 6.995, 10.252], [3.017, 4.516, 13.19], [7.292, 1.156, 8.04], [1.286, 8.175, 10.172], [5.41, 6.345, 5.904], [4.02, 7.084, 9.75], [6.736, 7.254, 5.595], [8.336, 0.912, 10.556], [0.376, 8.959, 7.645], [8.032, 5.595, 7.895], [9.531, 3.603, 8.456], [0.558, 3.048, 8.478], [3.46, 4.846, 8.476], [6.916, 9.828, 6.193], [6.156, 5.171, 11.451], [5.697, 0.922, 10.41], [0.179, 8.973, 6.047], [4.008, 6.889, 5.21], [3.392, 2.081, 8.498], [5.607, 4.732, 5.58], [1.078, 4.137, 11.086], [7.649, 8.38, 6.386], [3.836, 6.4, 8.354], [9.908, 4.815, 6.075], [5.872, 1.86, 5.931], [9.563, 10.47, 11.013], [5.21, 6.528, 7.503], [0.107, 10.485, 9.783], [6.105, 3.684, 10.943], [7.77, 8.082, 7.996], [4.582, 0.575, 11.593], [9.655, 6.784, 9.565], [9.162, 8.438, 5.748], [3.307, 0.58, 7.876], [8.147, 6.848, 8.953], [9.032, 8.977, 11.2], [-0.15, 0.448, 12.37], [0.934, 4.253, 5.969], [8.203, 6.386, 12.768], [4.21, 3.451, 8.762], [7.116, 1.444, 9.676], [6.348, 2.917, 12.336], [1.013, 9.395, 9.06], [5.482, 2.514, 13.601], [0.987, 2.714, 5.348], [5.77, 7.443, 12.496], [1.383, 4.032, 7.499], [1.86, 5.415, 5.336], [4.829, 0.07, 7.624], [1.031, 2.95, 9.998], [4.637, 3.471, 10.322], [2.594, 0.757, 6.421], [7.766, 3.491, 6.416], [3.405, 6.016, 13.036], [0.278, 0.039, 5.54], [2.464, 6.873, 5.807], [3.106, 1.175, 11.597], [0.528, 1.597, 7.729], [0.32, 6.93, 10.663], [1.073, 1.298, 6.2], [4.077, 3.616, 19.563], [9.081, 2.21, 17.651], [8.136, 5.632, 19.307], [1.67, 9.165, 22.959], [0.2, 9.168, 21.565], [3.514, 9.316, 14.492], [8.17, 9.176, 21.358], [1.672, 2.163, 22.958], [7.84, 9.037, 15.915], [9.351, 10.932, 19.662], [0.959, 5.241, 16.408], [0.524, 10.916, 23.379], [6.414, 6.005, 18.267], [1.671, 5.661, 22.956], [9.588, 3.914, 21.843], [1.742, 4.271, 14.187], [6.925, 5.667, 22.943], [2.969, 7.414, 23.329], [4.334, 7.416, 21.853], [7.93, 2.259, 19.329], [2.968, 10.914, 23.334], [7.594, 9.378, 13.997], [3.948, 9.37, 17.447], [1.379, 7.891, 18.736], [8.171, 2.166, 21.361], [4.13, 3.458, 13.849], [0.203, 5.664, 21.56], [4.332, 10.915, 21.856], [5.409, 4.141, 18.238], [6.873, 3.971, 19.67], [4.155, 10.949, 19.702], [9.422, 3.943, 19.567], [2.916, 9.169, 21.373], [9.157, 9.051, 17.623], [8.903, 7.447, 19.773], [1.696, 10.819, 18.912], [6.485, 2.456, 17.667], [5.446, 9.167, 21.56], [4.335, 3.915, 21.852], [2.813, 10.359, 15.879], [6.464, 8.838, 18.216], [5.448, 2.164, 21.566], [6.852, 0.537, 19.389], [9.59, 7.416, 21.842], [2.786, 9.032, 19.259], [8.221, 7.419, 23.311], [5.778, 10.914, 23.378], [6.923, 9.167, 22.944], [8.174, 5.668, 21.358], [5.132, 7.39, 17.542], [0.524, 3.916, 23.38], [8.22, 10.918, 23.321], [2.92, 2.162, 21.372], [4.254, 7.618, 19.454], [8.092, 9.287, 19.321], [4.247, 5.229, 17.001], [6.926, 2.164, 22.949], [9.586, 10.918, 21.846], [2.968, 3.911, 23.328], [7.858, 1.942, 15.966], [5.449, 10.868, 17.959], [5.448, 5.667, 21.558], [5.779, 3.919, 23.374], [0.527, 7.413, 23.374], [9.213, 5.757, 17.644], [8.219, 3.917, 23.314], [-0.328, 4.038, 17.346], [2.92, 5.662, 21.372], [2.794, 1.978, 19.154], [0.202, 2.167, 21.564], [5.78, 7.418, 23.372], [1.178, 9.459, 16.348], [6.372, 2.684, 14.899], [2.113, 1.557, 15.04], [9.343, 7.65, 15.245], [2.475, 3.776, 11.847], [9.031, 0.396, 15.729], [3.518, 7.618, 11.612], [9.257, 3.624, 15.516], [10.007, 5.124, 13.906], [1.218, 5.576, 10.4], [1.398, 2.921, 17.863], [9.214, 8.307, 13.129], [6.009, 8.0, 15.789], [6.528, 10.744, 16.271], [0.264, 6.928, 12.306], [1.5, 1.728, 12.872], [5.518, 9.1, 13.757], [2.668, 3.66, 16.092], [0.232, 7.384, 16.997], [-0.063, 10.87, 17.568], [3.839, 1.696, 17.356]]}, "run_times": ["melt and quench of 2 cells with the learned potential PET-MAD, 64 runs (164 atoms): 2,551 to 5,134 s each on 4 vCPUs (AMD EPYC, Intel Xeon).", "r²SCAN relaxation, 128 runs (164 atoms): 140 to 786 s each on 16 vCPUs (AMD EPYC, Intel Xeon).", "HSE06 single point, 4 runs (164 atoms): 558 to 772 s each on 16 vCPUs (AMD EPYC)."]}